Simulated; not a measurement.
{"formula": "Ag2CoV2S6", "space_group": "C2/m", "property": "refractive index and optical absorption", "method": {"name": "r²SCAN by independent particles, moved to HSE06's gap, without excitons, local fields, phonons or spin–orbit coupling", "program": "dft", "known_error": "In our test on pyrite, in which so large a shift was set by d levels, this method put the edge of absorption over 1 eV too high."}, "notes": ["HSE06 can open a false gap in a magnetic chalcogenide, pnictide or intermetallic compound of V, Cr, Fe, Co or Ni that is really a metal, or make a real gap far too wide: in one of our tests three times the measured one.", "The onsets share the error of HSE06's gap. In our tests on 44 magnetic insulators of 3d metals, HSE06 missed the measured gap, mostly an edge of absorption, by 0.7 eV on average, and was usually too wide.", "Coordinates of k are in the reciprocal axes of the conventional cell.", "The remaining notes are on the crystal's structure and ground state.", "r²SCAN can choose the wrong magnetic order, or give one to a crystal that really has none."], "caution": "Some of these results are doubtful; see the notes after them.", "structure": {"cell": {"a": 14.745, "b": 10.121, "c": 5.845, "beta": 102.93}, "sites": [["Ag", "4g", 0, 0.159, 0], ["Ag", "4h", 0, 0.3503, 0.5], ["Co", "4i", 0.2488, 0, 0.274], ["V", "8j", 0.2464, 0.1435, 0.7427], ["S", "4i", 0.1429, 0, 0.518], ["S", "4i", 0.3421, 0, 0.0011], ["S", "8j", 0.1618, 0.3344, 0.5363], ["S", "8j", 0.165, 0.1633, 0.055]], "relaxed_in": "r²SCAN", "starting_structure": "a calculated one from the Alexandria database"}, "values": {"refractive_index_at_long_wavelengths": 3.2, "electronic_permittivity": 10.2, "refractive_index_at_589_nm": 3.24, "refractive_index_at_589_nm_by_polarisation": {"along c": 2.67, "perpendicular to the bc plane": 3.2, "along b": 3.9}, "birefringence_at_long_wavelengths": 0.525, "birefringence_at_589_nm": 1.231, "abbe_number": null, "onset_of_direct_absorption_at_1_per_μm_eV": 1.35, "onset_above_band_gap_eV": 0.07, "onset_of_direct_absorption_at_10_per_μm_eV": 1.67, "direct_absorption_at_589_nm_per_μm": 14, "efficiency_of_an_ideal_solar_cell_0.5_μm_thick_by_direct_absorption_percent": 31.4}, "ground_state": {"method": "r²SCAN", "program": "dft", "energy_above_hull_meV_per_atom": 45, "magnetic_order": "ferromagnetic", "kind_of_order_is_decided_in_this_method": false}, "notes_on_the_results": {"notes": ["The shift to HSE06's gap, of 0.80 eV, is probably set by d or f levels. It would then be false for the other transitions, and this spectrum far from the real one.", "Every transition is moved up by 0.80 eV, which makes the least direct gap 1.34 eV, as in HSE06. The band gap in HSE06 is 1.28 eV, and without phonons nothing is absorbed between the two.", "The transition across r²SCAN's least direct gap, at a point near k = (0.8, 0, −0.15), is forbidden or nearly so: its Kane energy 2|p|²/m is under 0.01 eV. The first transition at that point whose mean Kane energy is 1 eV or more lies 2.17 eV higher.", "Some polarisation reaches 1 per μm at 1.34 eV, and at 1.53 eV all of them do, a spread of 0.19 eV. The first polarisation lies at 24° from c and the last perpendicular to the bc plane, 66° apart.", "Up to 8 eV, the mean ε₂, smoothed by 0.1 eV, has peaks of 6.4 at 1.8 eV and 10 at 3.9 eV.", "Light of 589 nm lies above the direct gap, so the index there is the real part of a complex one, which we haven't tested and which can change fast with the wavelength. The mean index rises by 0.1989 from 656 to 486 nm, for an Abbe number of 11.4, which doesn't count, since the crystal absorbs at or near those wavelengths.", "Sunlight (AM1.5G) offers 36.3 mA/cm² above the band gap of 1.28 eV, of which a film 500 nm thick on a mirror, with no reflection at its front, absorbs 34.6 by direct transitions. With only the radiative loss of a perfect absorber with that gap, a film's efficiency would be 31.4%. That is as uncertain as the absorption near the edge.", "The shift exceeds the gap that it corrects, so the strength of the absorption near the edge is uncertain. Where that absorption is strong, the index is uncertain too, even at long wavelengths. In a magnet one shift for all transitions is crude, and those within an ion's own shell, which colour many such crystals, are missing.", "If this gap lies between the filled and the empty d levels of Co, HSE06 may overstate it, since in pyrite it sets such levels over 1 eV farther apart than GW does (Zhang and Jiang, 2021, Front. Chem. 9, 747972). The onsets would then be too high, and the index too low.", "The remaining notes are on the crystal's structure and ground state.", "The crystal's relaxation began in space group C2/m with 11 atoms in the primitive cell, and didn't keep that symmetry.", "The magnetic order is undecided, since an order that lay near or below parallel spins in rougher runs has no final run on this structure.", "Without a U, the gap in r²SCAN of a compound with moments on an open d shell can be several times too narrow."]}, "run_times": {"this_property": ["HSE06 single point with band energies (22 atoms, 24 k-points, bands at 7 k-points, spin-polarised): 1.8 min on 16 vCPUs (AMD EPYC).", "r²SCAN single point with independent-particle optics (22 atoms, 96 k-points, 233 bands, k·p interpolation between the k-points, spin-polarised): 71 s on 16 vCPUs (AMD EPYC).", "r²SCAN single point with independent-particle optics (22 atoms, 96 k-points, 1 k-point for the optics, 61 empty bands, spin-polarised): 75 s on 16 vCPUs (AMD EPYC).", "Together these used 67 vCPU-minutes."]}}